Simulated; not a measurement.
{"formula": "PrOsH5", "space_group": "Cmcm", "property": "refractive index and optical absorption", "method": {"name": "r²SCAN by independent particles, moved to HSE06's gap, without excitons, local fields, phonons or spin–orbit coupling", "program": "our DFT code", "known_error": "We have no test with 4f electrons held in the core, and in our tests on 54 other crystals with direct gaps over 1.2 eV, it missed the refractive index measured below the gap by 3% on average."}, "notes": ["If p, d or f levels of Os form a band edge, spin–orbit coupling mixes them, which can shrink the spread between polarisations. The 4f electrons of Pr are held in the core, so every transition from or to them is missing, and the real crystal can absorb light below these onsets.", "The onsets share the error of HSE06's gap. In our tests on 13 compounds of Ru, Rh or Os without moments, to which it gave under 2.3 eV, HSE06's gap was always wider than the measured one, by 0.35 eV on average.", "Coordinates of k are in the reciprocal axes of the conventional cell.", "The remaining notes are on the crystal's structure and ground state.", "Pr is calculated as trivalent, with its 4f electrons held in the core, so their moment and levels are left out. Its PAW file is pslibrary's, regenerated with an added f projector that was set by agreement with VASP.", "The gap in r²SCAN is typically 20 to 30% too narrow, by our tests.", "The ground state's values with spin–orbit coupling are our DFT code's without it, plus the changes that VASP finds in r²SCAN, since our DFT code can't add it with our PAW files that hold 4f electrons in the core."], "caution": "Some of these results are doubtful; see the notes after them.", "structure": {"cell": {"a": 4.979, "b": 8.548, "c": 6.338}, "sites": [["Pr", "4c", 0, 0.3359, 0.25], ["Os", "4a", 0, 0, 0], ["H", "4c", 0, 0.8992, 0.25], ["H", "16h", 0.2476, 0.3774, 0.5682]], "relaxed_in": "r²SCAN", "starting_structure": "a guess, made by putting other elements into another crystal's structure, and relaxing or resizing it with learned potentials"}, "values": {"refractive_index_at_long_wavelengths": 2.68, "electronic_permittivity": 7.19, "refractive_index_at_589_nm": 2.93, "refractive_index_at_589_nm_by_polarisation": {"along a": 2.76, "along b": 2.74, "along c": 3.25}, "birefringence_at_long_wavelengths": 0.249, "birefringence_at_589_nm": 0.511, "abbe_number": null, "onset_of_direct_absorption_at_1_per_μm_eV": 2.54, "onset_above_band_gap_eV": 0.05, "onset_of_direct_absorption_at_10_per_μm_eV": 2.61, "direct_absorption_at_589_nm_per_μm": 0, "efficiency_of_an_ideal_solar_cell_0.5_μm_thick_by_direct_absorption_percent": 11.5}, "ground_state": {"method": "r²SCAN", "program": "our DFT code", "energy_above_hull_meV_per_atom": 0, "magnetic_order_without_4f_moments": "none"}, "notes_on_the_results": {"notes": ["Every transition is moved up by 0.78 eV, which makes the least direct gap 2.54 eV, as in HSE06. The band gap in HSE06 is 2.49 eV, and without phonons nothing is absorbed between the two.", "The transition across r²SCAN's least direct gap, at a point near k = (0, 0, 0.27), is allowed: its Kane energy 2|p|²/m is 1.39 eV, as a mean over polarisations (0.00 along a, 0.00 along b and 4.2 along c).", "Some polarisation reaches 1 per μm at 2.54 eV, and at 2.97 eV all of them do, a spread of 0.44 eV. By axis, it is first reached at 2.67 eV along a, 2.97 eV along b and 2.54 eV along c.", "Up to 10 eV, the mean ε₂, smoothed by 0.1 eV, has peaks of 6.3 at 4.2 eV, 8.6 at 6.0 eV and 8.3 at 7.2 eV.", "The mean index rises by 0.5452 from 656 to 486 nm, for an Abbe number of 3.5, which doesn't count, since the crystal absorbs at or near those wavelengths.", "Sunlight (AM1.5G) offers 6.3 mA/cm² above the band gap of 2.49 eV, of which a film 500 nm thick on a mirror, with no reflection at its front, absorbs 5.7. With only the radiative loss of a perfect absorber with that gap, a film's efficiency would be 11.5%.", "Spin–orbit coupling, which is left out, narrows the least direct gap by an estimated 0.08 eV, and may move the onsets by as much."]}, "run_times": {"this_property": ["Our DFT code, HSE06 single point with band energies (14 atoms, 90 k-points, bands at 8 k-points): 1.9 min on 16 vCPUs (Intel Xeon).", "Our DFT code, r²SCAN single point with independent-particle optics (14 atoms, 144 k-points, 72-point k-mesh for the optics, 86 bands, k·p interpolation between the k-points): 37 s on 4 vCPUs (Intel Xeon).", "Our DFT code, r²SCAN single point with independent-particle optics (14 atoms, 144 k-points, 1 k-point for the optics, 39 empty bands): 10 s on 4 vCPUs (Intel Xeon).", "Together these used 34 vCPU-minutes."]}}